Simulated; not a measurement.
{"series": "Exchange of hydroxide, oxide or water for L, with a charge of 0, to give Nb(V) with 1 × L, at a net charge of 0", "what_changes": "the ligand L", "about": "These values are gathered from the members' own records, and the series may have further members that aren't given here. A pair of members is compared in the methods that have both. The methods disagree on it if two put it in opposite orders, each by more than any stated margin, and it's otherwise too close to tell if one is within that margin. Signs are counted likewise. A percentage is null where the mean size is within the margin. Agreement between methods doesn't show that they're right.", "quantities": [{"quantity": "log₁₀ K of exchange, with 12 outer waters", "methods_and_checks": ["Single points in def2-TZVPD and SMD water, with any CCSD(T) in a local approximation (DLPNO) and near its basis limit, on B3LYP-D4's structures and vibrations of the lowest forms that a learned potential proposed, at 25 °C. Any CCSD(T) has ωB97M-V's outer waters. All methods share their arrangements, which scatter by about 6 kJ/mol a solute, so small differences between members may be chance. We found too few measured constants of this sort to check it. As a rough guide, this is the check of our binding constants. Against 553 binding constants that were measured, or follow from measured constants, ωB97M-V's values with 12 outer waters were 2.5 powers of ten off on average (50% of their mean size), with a mean error of +1.8.", {"for": ["L-tartrate, as C₄H₆O₆", "acetate, as C₂H₄O₂", "acetylacetonate, as C₅H₈O₂", "ammonia, as NH₃", "catecholate, as C₆H₆O₂", "fluoride, as HF", "glycinate, as C₂H₅NO₂", "hydroxylamine, as NH₂OH", "malonate, as C₃H₄O₄", "oxalate, as C₂H₂O₄", "peroxide, as H₂O₂", "phosphate, as H₃PO₄", "silicate, as H₄SiO₄"], "about": "The local approximation can err more for a metal's oxo ions than for other species. On seven such reactions it was within 0.04 eV of canonical CCSD(T) for four, and off by 1.0, 2.2 and 2.3 powers of ten for the rest, the last being for HMnO₄'s pKa with no outer waters, which it puts at −2.0 against the canonical −4.3 (about 50% off)."}], "members": [{"member": "1-hydroxyethane-1,1-diphosphonate, as C₂H₈O₇P₂", "note": "[NbO(OH)₃(H₂O)₂] + C₂H₈O₇P₂ ⇌ [NbO(C₂H₆O₇P₂)(OH)(H₂O)₂] + 2 H₂O. Its record lists a doubt.", "ωB97M-V": 9.8, "PBE0-D3(BJ)": 10.6, "r²SCAN-D4": 7.9}, {"member": "L-tartrate, as C₄H₆O₆", "note": "[NbO(OH)₃(H₂O)₂] + C₄H₆O₆ ⇌ [Nb(C₄H₄O₆)(OH)₃(H₂O)] + 2 H₂O.", "ωB97M-V": 6.2, "PBE0-D3(BJ)": 7.7, "r²SCAN-D4": 7.0}, {"member": "acetate, as C₂H₄O₂", "note": "[NbO(OH)₃(H₂O)₂] + C₂H₄O₂ ⇌ [NbO(C₂H₃O₂)(OH)₂(H₂O)₂] + H₂O.", "ωB97M-V": 3.0, "PBE0-D3(BJ)": 2.8, "r²SCAN-D4": 2.5}, {"member": "acetylacetonate, as C₅H₈O₂", "note": "[NbO(OH)₃(H₂O)₂] + C₅H₈O₂ ⇌ [NbO(C₅H₇O₂)(OH)₂(H₂O)] + 2 H₂O.", "ωB97M-V": 6.4, "PBE0-D3(BJ)": 8.8, "r²SCAN-D4": 9.0, "CCSD(T)": 6.0}, {"member": "ammonia, as NH₃", "note": "[NbO(OH)₃(H₂O)₂] + NH₃ ⇌ [NbO(NH₃)(OH)₃(H₂O)] + H₂O.", "ωB97M-V": 3.0, "PBE0-D3(BJ)": 3.2, "r²SCAN-D4": 2.4, "CCSD(T)": 2.8}, {"member": "catecholate, as C₆H₆O₂", "note": "[NbO(OH)₃(H₂O)₂] + C₆H₆O₂ ⇌ [NbO(C₆H₅O₂)(OH)₂(H₂O)] + 2 H₂O.", "ωB97M-V": 4.3, "PBE0-D3(BJ)": 6.4, "r²SCAN-D4": 5.0, "CCSD(T)": 5.2}, {"member": "citrate, as C₆H₈O₇", "note": "[NbO(OH)₃(H₂O)₂] + C₆H₈O₇ ⇌ [Nb(C₆H₆O₇)(OH)₃] + 3 H₂O.", "ωB97M-V": 4.1, "PBE0-D3(BJ)": 7.7, "r²SCAN-D4": 6.3}, {"member": "ethylenediaminetetraacetate, as C₁₀H₁₆N₂O₈", "note": "[NbO(OH)₃(H₂O)₂] + C₁₀H₁₆N₂O₈ ⇌ [NbO(C₁₀H₁₃N₂O₈)(H₂O)] + 4 H₂O.", "ωB97M-V": 9.7, "PBE0-D3(BJ)": 11.4, "r²SCAN-D4": 7.7}, {"member": "fluoride, as HF", "note": "[NbO(OH)₃(H₂O)₂] + HF ⇌ [NbOF(OH)₂(H₂O)₂] + H₂O.", "ωB97M-V": 7.4, "PBE0-D3(BJ)": 7.1, "r²SCAN-D4": 6.3, "CCSD(T)": 6.8}, {"member": "glycinate, as C₂H₅NO₂", "note": "[NbO(OH)₃(H₂O)₂] + C₂H₅NO₂ ⇌ [NbO(C₂H₄NO₂)(OH)₂(H₂O)] + 2 H₂O.", "ωB97M-V": 1.1, "PBE0-D3(BJ)": 2.3, "r²SCAN-D4": -0.4, "CCSD(T)": 1.5}, {"member": "hydroxylamine, as NH₂OH", "note": "[NbO(OH)₃(H₂O)₂] + NH₂OH ⇌ [NbO(NH₂OH)(OH)₃(H₂O)] + H₂O.", "ωB97M-V": 4.3, "PBE0-D3(BJ)": 5.1, "r²SCAN-D4": 5.1, "CCSD(T)": 4.3}, {"member": "malonate, as C₃H₄O₄", "note": "[NbO(OH)₃(H₂O)₂] + C₃H₄O₄ ⇌ [NbO(C₃H₂O₄)(OH)(H₂O)₂] + 2 H₂O.", "ωB97M-V": 5.1, "PBE0-D3(BJ)": 6.4, "r²SCAN-D4": 4.8, "CCSD(T)": 5.8}, {"member": "oxalate, as C₂H₂O₄", "note": "[NbO(OH)₃(H₂O)₂] + C₂H₂O₄ ⇌ [NbO(C₂O₄)(OH)(H₂O)₂] + 2 H₂O.", "ωB97M-V": 8.2, "PBE0-D3(BJ)": 9.5, "r²SCAN-D4": 7.5, "CCSD(T)": 9.3}, {"member": "peroxide, as H₂O₂", "note": "[NbO(OH)₃(H₂O)₂] + H₂O₂ ⇌ [NbO(O₂)(OH)(H₂O)₃] + H₂O.", "ωB97M-V": 7.1, "PBE0-D3(BJ)": 7.6, "r²SCAN-D4": 8.4}, {"member": "phosphate, as H₃PO₄", "note": "[NbO(OH)₃(H₂O)₂] + H₃PO₄ ⇌ [NbO(H₂PO₄)(OH)₂(H₂O)₂] + H₂O.", "ωB97M-V": 4.8, "PBE0-D3(BJ)": 3.3, "r²SCAN-D4": 2.4, "CCSD(T)": 5.3}, {"member": "silicate, as H₄SiO₄", "note": "[NbO(OH)₃(H₂O)₂] + H₄SiO₄ ⇌ [NbO(H₃SiO₄)(OH)₂(H₂O)₂] + H₂O.", "ωB97M-V": 2.7, "PBE0-D3(BJ)": 2.8, "r²SCAN-D4": 1.3, "CCSD(T)": 2.9}]}, {"quantity": "log₁₀ K of exchange, with no outer waters", "methods_and_checks": ["Single points in def2-TZVPD and SMD water, with any CCSD(T) in a local approximation (DLPNO) and near its basis limit, on B3LYP-D4's structures and vibrations of the lowest forms that a learned potential proposed, at 25 °C. Each species' form was chosen by ωB97M-V, allowing for outer waters, and so needn't be its lowest without them, or in another method. We found too few measured constants of this sort to check it. As a rough guide, this is the check of our binding constants. Against 553 binding constants that were measured, or follow from measured constants, ωB97M-V's values with no outer waters were 9.3 powers of ten off on average (185% of their mean size), with a mean error of +9.3.", {"for": ["L-tartrate, as C₄H₆O₆", "acetate, as C₂H₄O₂", "acetylacetonate, as C₅H₈O₂", "ammonia, as NH₃", "catecholate, as C₆H₆O₂", "fluoride, as HF", "glycinate, as C₂H₅NO₂", "hydroxylamine, as NH₂OH", "malonate, as C₃H₄O₄", "oxalate, as C₂H₂O₄", "peroxide, as H₂O₂", "phosphate, as H₃PO₄", "silicate, as H₄SiO₄"], "about": "The local approximation can err more for a metal's oxo ions than for other species. On seven such reactions it was within 0.04 eV of canonical CCSD(T) for four, and off by 1.0, 2.2 and 2.3 powers of ten for the rest, the last being for HMnO₄'s pKa with no outer waters, which it puts at −2.0 against the canonical −4.3 (about 50% off)."}], "members": [{"member": "1-hydroxyethane-1,1-diphosphonate, as C₂H₈O₇P₂", "note": "[NbO(OH)₃(H₂O)₂] + C₂H₈O₇P₂ ⇌ [NbO(C₂H₆O₇P₂)(OH)(H₂O)₂] + 2 H₂O. Its record lists a doubt.", "ωB97M-V": 13.8, "PBE0-D3(BJ)": 13.8, "r²SCAN-D4": 12.4, "LC-ωPBE-D3(BJ)": 15.6}, {"member": "L-tartrate, as C₄H₆O₆", "note": "[NbO(OH)₃(H₂O)₂] + C₄H₆O₆ ⇌ [Nb(C₄H₄O₆)(OH)₃(H₂O)] + 2 H₂O.", "ωB97M-V": 6.5, "PBE0-D3(BJ)": 7.7, "r²SCAN-D4": 8.0, "LC-ωPBE-D3(BJ)": 7.5}, {"member": "acetate, as C₂H₄O₂", "note": "[NbO(OH)₃(H₂O)₂] + C₂H₄O₂ ⇌ [NbO(C₂H₃O₂)(OH)₂(H₂O)₂] + H₂O.", "ωB97M-V": 2.0, "PBE0-D3(BJ)": 2.8, "r²SCAN-D4": 2.7, "LC-ωPBE-D3(BJ)": 2.5, "CCSD(T)": 2.1}, {"member": "acetylacetonate, as C₅H₈O₂", "note": "[NbO(OH)₃(H₂O)₂] + C₅H₈O₂ ⇌ [NbO(C₅H₇O₂)(OH)₂(H₂O)] + 2 H₂O.", "ωB97M-V": 6.3, "PBE0-D3(BJ)": 8.4, "r²SCAN-D4": 8.7, "LC-ωPBE-D3(BJ)": 5.8, "CCSD(T)": 5.9}, {"member": "ammonia, as NH₃", "note": "[NbO(OH)₃(H₂O)₂] + NH₃ ⇌ [NbO(NH₃)(OH)₃(H₂O)] + H₂O.", "PBE0-D3(BJ)": 3.9, "LC-ωPBE-D3(BJ)": 4.3, "CCSD(T)": 3.3}, {"member": "catecholate, as C₆H₆O₂", "note": "[NbO(OH)₃(H₂O)₂] + C₆H₆O₂ ⇌ [NbO(C₆H₅O₂)(OH)₂(H₂O)] + 2 H₂O.", "ωB97M-V": 2.6, "PBE0-D3(BJ)": 3.3, "r²SCAN-D4": 2.7, "LC-ωPBE-D3(BJ)": 3.4, "CCSD(T)": 3.4}, {"member": "citrate, as C₆H₈O₇", "note": "[NbO(OH)₃(H₂O)₂] + C₆H₈O₇ ⇌ [Nb(C₆H₆O₇)(OH)₃] + 3 H₂O.", "ωB97M-V": 8.1, "PBE0-D3(BJ)": 10.3, "r²SCAN-D4": 9.6, "LC-ωPBE-D3(BJ)": 10.4}, {"member": "ethylenediaminetetraacetate, as C₁₀H₁₆N₂O₈", "note": "[NbO(OH)₃(H₂O)₂] + C₁₀H₁₆N₂O₈ ⇌ [NbO(C₁₀H₁₃N₂O₈)(H₂O)] + 4 H₂O.", "ωB97M-V": 15.7, "PBE0-D3(BJ)": 15.5, "r²SCAN-D4": 13.0, "LC-ωPBE-D3(BJ)": 17.6}, {"member": "fluoride, as HF", "note": "[NbO(OH)₃(H₂O)₂] + HF ⇌ [NbOF(OH)₂(H₂O)₂] + H₂O.", "PBE0-D3(BJ)": 9.5, "r²SCAN-D4": 10.1, "LC-ωPBE-D3(BJ)": 10.3, "CCSD(T)": 9.3}, {"member": "glycinate, as C₂H₅NO₂", "note": "[NbO(OH)₃(H₂O)₂] + C₂H₅NO₂ ⇌ [NbO(C₂H₄NO₂)(OH)₂(H₂O)] + 2 H₂O.", "ωB97M-V": 7.3, "PBE0-D3(BJ)": 7.4, "LC-ωPBE-D3(BJ)": 8.0, "CCSD(T)": 7.7}, {"member": "hydroxylamine, as NH₂OH", "note": "[NbO(OH)₃(H₂O)₂] + NH₂OH ⇌ [NbO(NH₂OH)(OH)₃(H₂O)] + H₂O.", "ωB97M-V": 2.7, "PBE0-D3(BJ)": 4.0, "r²SCAN-D4": 4.2, "LC-ωPBE-D3(BJ)": 3.6, "CCSD(T)": 2.7}, {"member": "malonate, as C₃H₄O₄", "note": "[NbO(OH)₃(H₂O)₂] + C₃H₄O₄ ⇌ [NbO(C₃H₂O₄)(OH)(H₂O)₂] + 2 H₂O.", "ωB97M-V": 4.0, "PBE0-D3(BJ)": 4.6, "r²SCAN-D4": 3.8, "LC-ωPBE-D3(BJ)": 5.0, "CCSD(T)": 4.7}, {"member": "oxalate, as C₂H₂O₄", "note": "[NbO(OH)₃(H₂O)₂] + C₂H₂O₄ ⇌ [NbO(C₂O₄)(OH)(H₂O)₂] + 2 H₂O.", "ωB97M-V": 8.7, "PBE0-D3(BJ)": 8.8, "r²SCAN-D4": 8.2, "LC-ωPBE-D3(BJ)": 9.5, "CCSD(T)": 9.8}, {"member": "peroxide, as H₂O₂", "note": "[NbO(OH)₃(H₂O)₂] + H₂O₂ ⇌ [NbO(O₂)(OH)(H₂O)₃] + H₂O.", "ωB97M-V": 2.8, "PBE0-D3(BJ)": 2.8, "r²SCAN-D4": 4.6, "LC-ωPBE-D3(BJ)": 2.5}, {"member": "phosphate, as H₃PO₄", "note": "[NbO(OH)₃(H₂O)₂] + H₃PO₄ ⇌ [NbO(H₂PO₄)(OH)₂(H₂O)₂] + H₂O.", "ωB97M-V": 6.6, "PBE0-D3(BJ)": 6.9, "r²SCAN-D4": 6.3, "LC-ωPBE-D3(BJ)": 7.3, "CCSD(T)": 7.2}, {"member": "silicate, as H₄SiO₄", "note": "[NbO(OH)₃(H₂O)₂] + H₄SiO₄ ⇌ [NbO(H₃SiO₄)(OH)₂(H₂O)₂] + H₂O.", "ωB97M-V": 2.9, "PBE0-D3(BJ)": 3.2, "r²SCAN-D4": 2.8, "LC-ωPBE-D3(BJ)": 3.3, "CCSD(T)": 3.0}]}, {"quantity": "the product's shortest bond from the centre to that ligand, in Å", "methods_and_checks": ["B3LYP-D4 in C-PCM water, with no outer waters. Each species' form was chosen by ωB97M-V, allowing for outer waters, and so needn't be its lowest without them, or in another method."], "members": [{"member": "1-hydroxyethane-1,1-diphosphonate, as C₂H₈O₇P₂", "note": "In [NbO(C₂H₆O₇P₂)(OH)(H₂O)₂].", "B3LYP-D4": 2.001}, {"member": "L-tartrate, as C₄H₆O₆", "note": "In [Nb(C₄H₄O₆)(OH)₃(H₂O)].", "B3LYP-D4": 1.944}, {"member": "acetate, as C₂H₄O₂", "note": "In [NbO(C₂H₃O₂)(OH)₂(H₂O)₂].", "B3LYP-D4": 2.079}, {"member": "acetylacetonate, as C₅H₈O₂", "note": "In [NbO(C₅H₇O₂)(OH)₂(H₂O)].", "B3LYP-D4": 2.109}, {"member": "ammonia, as NH₃", "note": "In [NbO(NH₃)(OH)₃(H₂O)].", "B3LYP-D4": 2.335}, {"member": "catecholate, as C₆H₆O₂", "note": "In [NbO(C₆H₅O₂)(OH)₂(H₂O)].", "B3LYP-D4": 2.006}, {"member": "citrate, as C₆H₈O₇", "note": "In [Nb(C₆H₆O₇)(OH)₃].", "B3LYP-D4": 1.97}, {"member": "ethylenediaminetetraacetate, as C₁₀H₁₆N₂O₈", "note": "In [NbO(C₁₀H₁₃N₂O₈)(H₂O)].", "B3LYP-D4": 2.063}, {"member": "fluoride, as HF", "note": "In [NbOF(OH)₂(H₂O)₂].", "B3LYP-D4": 1.968}, {"member": "glycinate, as C₂H₅NO₂", "note": "In [NbO(C₂H₄NO₂)(OH)₂(H₂O)].", "B3LYP-D4": 2.099}, {"member": "hydroxylamine, as NH₂OH", "note": "In [NbO(NH₂OH)(OH)₃(H₂O)].", "B3LYP-D4": 2.153}, {"member": "malonate, as C₃H₄O₄", "note": "In [NbO(C₃H₂O₄)(OH)(H₂O)₂].", "B3LYP-D4": 2.008}, {"member": "oxalate, as C₂H₂O₄", "note": "In [NbO(C₂O₄)(OH)(H₂O)₂].", "B3LYP-D4": 2.055}, {"member": "peroxide, as H₂O₂", "note": "In [NbO(O₂)(OH)(H₂O)₃].", "B3LYP-D4": 1.999}, {"member": "phosphate, as H₃PO₄", "note": "In [NbO(H₂PO₄)(OH)₂(H₂O)₂].", "B3LYP-D4": 2.081}, {"member": "silicate, as H₄SiO₄", "note": "In [NbO(H₃SiO₄)(OH)₂(H₂O)₂].", "B3LYP-D4": 2.007}]}]}